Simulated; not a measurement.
{"step": "IrCl(CO)3* + H* → Ir(CO)3* + HCl*", "face": "Ir(111)", "about": "Part of a network of reactions for the thermal atomic layer deposition of Ir on itself. The slab was cut from the crystal at rev-vdW-DF2's lattice (a = 3.859 Å), and is 11.1 Å thick, with its lowest 67% of atoms held. In rev-vdW-DF2's tests of this slab with Cl, CO and an adatom, a finer k-mesh than the energies' moved an energy of adsorption by up to 0.02 eV (1.0%), a wider cell (where the site was the same) by 0.05 eV (2.3%), and more held layers by 0.06 eV (2.9%), where the percentages are of those energies' mean size.", "method": "Plane-wave PAW DFT in our DFT code. rev-vdW-DF2 made the structures and vibrations, from starts that learned potentials proposed, and r²SCAN+rVV10, optB88-vdW and RPBE are single points on those structures. optB88-vdW is close kin to rev-vdW-DF2, so their agreement shows little, and RPBE has no dispersion, so it binds large fragments too weakly. A star marks what is adsorbed. Each fragment is alone in its cell on a clean face, where a film that grows is crowded and rough. Energies are electronic, with no zero-point energy unless they say so. The slab is Ir96, with its lowest 64 atoms held, in a cell of 1.03 nm² by 30 Å, with a dipole correction. Its k-mesh is 2×2 shifted for structures and 3×3 shifted for energies, which are extrapolated from a Gaussian smearing of 0.2 eV. Each energy had a search for lower electronic states. rev-vdW-DF2's also tested for a magnet, and the other methods have spin only where it found one. Wavenumbers are with the slab held still, so by the reduced mass the stretch of a bond to one of its atoms is too low, by up to about half where that atom is much the lighter. Reactants and products are each at their lowest found, and apart, from runs that aren't among those timed here. For a metal complex that any cycle doses, a whole silane, H2, O2, O3 and N2O, that is only among the forms in which it lands from the gas. Atoms count as bonded within 1.22 times the sum of their covalent radii plus 0.1 Å, and hollows of different stacking aren't told apart.", "search": "The learned potential PET-MAD began 18 scans and 40 guesses with the bonds half made, and refined the lowest, which it also tried at 24 other places. Another learned potential climbed from 32 copies of the lowest tops. DFT tried 3 of the lowest paths, and a lower one may exist. Moves between sites and conformers are taken to be faster than the step. One calculator jumped between all these structures, which is the likely cause of any warning on its trajectory's energy.", "known_errors": ["Against 15 barriers of small molecules on Ru, Rh, Ir and NiAl, derived from measurements (three are those of functionals that match molecular beams, one of them RPBE), the mean absolute error was 0.41 eV (46% of the mean size) in rev-vdW-DF2, 0.50 (55%) in r²SCAN+rVV10, 0.35 (39%) in optB88-vdW and 0.16 (18%) in RPBE. On average rev-vdW-DF2 put the 7 from the gas 0.56 eV (77%) too low, the 5 splittings on the surface 0.29 eV (31%) too low and the 3 recombinations 0.28 eV (22%) too high. In rev-vdW-DF2, 29 differences between them of over 0.2 eV (0.87 on average) were 58% off, and 86% had the right sign. So rev-vdW-DF2 missed our pass mark (0.2 eV and 25%, with differences under 50% off and 85% right in sign). RPBE met it. Trends between faces are barely tested. No measured case had a halogen, a precursor or a large ligand, or was on Mo or a silicide.", "In all 26 whole reactions that were checked against tabulated enthalpies (of metal halides, carbonyls and RuO₄), all four methods put the way from the gaseous precursor to the film too far uphill, by a mean 1.6 to 1.9 eV a molecule (47% to 57% of the mean size). Their spread doesn't show this error, and how it's shared among the steps is unknown.", "A random 162 steps were searched again on PET-MAD alone, about three times as hard and from another seed. In rev-vdW-DF2 its top was over 0.1 eV lower (about 14% of a typical barrier) in 24, and that much higher in 11. Only 10 of the lower ones were converged saddles that lead to the products, and those were at most 0.5 eV lower.", "As a test of the program alone, VASP made r²SCAN+rVV10 single points on the same structures for 1099 steps of smaller fragments without spin. Its barriers differed from our DFT code's by a mean 0.004 eV (0.6% of their mean size), and by at most 0.03."], "outcome": "The top is a saddle that was converged on DFT's forces, with a negative curvature along its mode. DFT relaxations from its two sides gave the structures before and after it. Those could stop at 0.05 eV/Å, so either may be a shelf and no true minimum.", "top_above_the_reactants_eV": {"rev-vdW-DF2": 1.1, "r²SCAN+rVV10": 1.29, "optB88-vdW": 1.11, "RPBE": 0.95, "range": "0.34 eV, 31% of their mean size (0.19 eV without RPBE)"}, "reaction_energy_eV": {"rev-vdW-DF2": 1.0, "r²SCAN+rVV10": 1.22, "optB88-vdW": 0.96, "RPBE": 0.6, "range": "0.62 eV, 66% of their mean size (0.26 eV without RPBE)", "signs": "agree"}, "rates": {"about": "By transition-state theory, at kT/h over the highest in free energy of the top and the two sides, with no tunnelling, diffusion or count of equivalent paths. Where two fragments meet, a constant is per site, and is to be multiplied by both coverages. The adsorbate's atoms vibrate harmonically on a rigid slab, with imaginary modes and those under 50 cm⁻¹ raised to that, which understates the entropy of what is loosely bound.", "°C": [200, 300, 400], "forward": {"rev-vdW-DF2_zero_point_change_to_the_top_eV": -0.06, "rev-vdW-DF2_prefactor_over_the_top_at_300_°C_per_s": "2.7e+13", "log10_rate_constant_per_s": {"rev-vdW-DF2": [2.2, 4.2, 5.6], "r²SCAN+rVV10": [0.2, 2.6, 4.2], "optB88-vdW": [2.1, 4.2, 5.6], "RPBE": [3.9, 5.6, 6.8], "range": [3.7, 3.0, 2.6], "range_without_RPBE": [2.0, 1.6, 1.4]}}, "backward": {"rev-vdW-DF2_zero_point_change_to_the_top_eV": -0.06, "rev-vdW-DF2_prefactor_over_the_top_at_300_°C_per_s": "2.2e+11", "log10_rate_constant_per_s": {"rev-vdW-DF2": [10.8, 10.9, 11.0], "r²SCAN+rVV10": [11.1, 11.2, 11.2], "optB88-vdW": [10.4, 10.5, 10.7], "RPBE": [8.2, 8.8, 9.1], "range": [2.9, 2.4, 2.1], "range_without_RPBE": [0.7, 0.7, 0.5]}}}, "in_rev-vdW-DF2": {"apart": {"IrCl(CO)3*": "Ir to 3 Ir; C to 1 Ir (×2); Cl to 1 Ir", "H*": "H to 1 Ir", "Ir(CO)3*": "Ir to 3 Ir; C to 1 Ir", "HCl*": "Cl to 1 Ir"}, "along_the_path": {"before": {"eV_against_the_top_on_the_structures_mesh": -0.96, "parting_Ir1–Cl8_Å": 2.6, "forming_Cl8–H9_Å": 3.06, "bonded": "Ir to 3 Ir; C to 1 Ir (×2); Cl to 1 Ir; H to 1 Ir"}, "top": {"eV_against_the_top_on_the_structures_mesh": 0.0, "parting_Ir1–Cl8_Å": 3.61, "forming_Cl8–H9_Å": 1.36, "bonded": "Ir to 3 Ir; C to 1 Ir (×2); Cl to 1 Ir"}, "after": {"eV_against_the_top_on_the_structures_mesh": 0.0, "parting_Ir1–Cl8_Å": 3.67, "forming_Cl8–H9_Å": 1.3, "bonded": "Ir to 3 Ir; C to 1 Ir (×2)"}}, "at_the_top": {"bonds_to_the_slab_Å": {"Ir1–Ir(s)": [2.59, 2.74, 2.76], "C2–Ir(s)": [2.02], "C6–Ir(s)": [2.02], "Cl8–Ir(s)": [2.7]}, "own_bonds_Å": {"Ir1–C2": 2.02, "C2–O3": 1.18, "Ir1–C4": 1.88, "C4–O5": 1.16, "Ir1–C6": 2.01, "C6–O7": 1.18, "Cl8–H9": 1.36}, "bader_charge_e": -0.22, "bader_charges_e": {"Ir1": 0.39, "C2": 0.82, "O3": -1.07, "C4": 0.93, "O5": -1.07, "C6": 0.83, "O7": -1.07, "Cl8": -0.26, "H9": 0.28}, "work_function_eV": {"clean": 5.75, "with_it": 6.0}, "d_band_centre_of_the_bonded_atoms_when_clean_eV": -2.13, "largest_move_of_a_slab_atom_Å": 0.19, "wavenumbers_cm-1": "77i 39 50 56 66 69 70 75 84 133 225 226 241 311 387 388 394 406 435 458 485 488 493 1787 1800 1918 1999", "structure_Å": "Ir1 0.00 0.00 2.23; C2 -0.29 -2.00 2.19; O3 -0.44 -2.82 3.03; C4 0.69 0.42 3.93; O5 1.14 0.71 4.95; C6 -1.87 0.73 2.17; O7 -2.67 1.02 2.99; Cl8 3.06 -1.86 2.68; H9 4.28 -1.89 2.09; Ir(s) -0.24 -1.84 0.18; Ir(s) -1.67 0.63 0.16; Ir(s) 1.18 0.63 0.01; Ir(s) 2.52 -1.79 0.04"}}, "run_times": ["a search for a fragment's poses with the learned potential PET-MAD (104 atoms): 757 s on 16 vCPUs (AMD EPYC).", "a search for a step's saddles with the learned potential PET-MAD (105 atoms): 2,446 s on 16 vCPUs (AMD EPYC).", "rev-vdW-DF2 search for a saddle and its ends in our DFT code, with the learned potential PET-MAD choosing the steps, 2 runs (105 atoms): 1,062 to 2,726 s each on 16 vCPUs (AMD EPYC).", "rev-vdW-DF2 relaxation of a slab in our DFT code (96 atoms): 58 s on 16 vCPUs (AMD EPYC).", "rev-vdW-DF2 single point on a slab in our DFT code, with a search for lower electronic states, 3 runs (96 to 105 atoms): 37 to 928 s each on 16 vCPUs (AMD EPYC).", "r²SCAN+rVV10 single point on a slab in our DFT code, with a search for lower electronic states, 2 runs (96 to 105 atoms): 276 to 377 s each on 16 vCPUs (AMD EPYC).", "optB88-vdW single point on a slab in our DFT code, with a search for lower electronic states, 2 runs (96 to 105 atoms): 70 to 107 s each on 16 vCPUs (AMD EPYC).", "RPBE single point on a slab in our DFT code, with a search for lower electronic states, 2 runs (96 to 105 atoms): 52 to 114 s each on 16 vCPUs (AMD EPYC).", "searches for saddles and their ends with a learned potential, and not DFT (105 atoms): 26 s on one shared H100.", "rev-vdW-DF2 force constants of an adsorbate by finite differences in our DFT code, 2 runs (105 atoms): 841 to 1,258 s each on 16 vCPUs (AMD EPYC)."]}